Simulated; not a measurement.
{"formula": "Sr3Ga3Ge2", "space_group": "Cmcm", "property": "relaxed structure and formation energy", "method": {"name": "r²SCAN", "program": "dft", "known_error": "On alloys and other crystals with few anions or none in our tests, it missed measured formation enthalpies by 0.05 eV per atom and volumes by 1.5% on average. Its competing phases and elements may have used any of our builds. Put on one zero, their energies agreed within 0.13 meV per atom in nine of ten, but about one magnetic run in fifty ended in another state."}, "notes": ["A learned potential took the relaxation's first steps, and DFT finished it. No distortion of lower symmetry was looked for, except any that an order of spins or orbitals brings, so the crystal may be unstable against one.", "The hull is built from a list of measured and predicted phases of these elements, in the same method. Most of those were relaxed by a learned potential and then loosely by DFT, which in a few left the potential's cell as it was.", "The states at the Fermi level are averaged over about 0.1 eV.", "A label such as Sr1 counts that element's sites, in the structure's order.", "The formation energy is relative to fcc Sr (ferromagnetic in r²SCAN, unlike the real metal; the moments lower that metal by about 8 meV per Sr atom), α-Ga and diamond Ge.", "Our list of phases has no other structure of this formula, so none was compared."], "values": {"formation_energy_eV_per_atom": -0.612, "energy_above_hull_meV_per_atom": 55, "cohesive_energy_eV_per_atom": 3.32, "band_gap_eV": 0.0, "states_at_fermi_level_per_eV_per_atom": 0.32, "unenhanced_sommerfeld_coefficient_mJ_per_K2_per_mol_of_atoms": 0.75, "density_g_per_cm3": 4.87, "volume_Å3_per_atom": 26.29, "magnetic_order": "none", "dimensions_of_bonding": 3, "is_polar": false, "nearest_neighbours_Å": {"Ga–Ga": 2.39, "Ga–Ge": 2.52, "Sr–Ga": 3.23, "Sr–Ge": 3.24}, "neighbours": {"Sr1": "5 Ga (2 at 3.23, 1 at 3.33 and 2 at 3.43 Å), 4 Ge at 3.24 Å and 6 Sr (4 at 4.13 and 2 at 4.24 Å)", "Sr2": "4 Ge (2 at 3.28, 1 at 3.48 and 1 at 3.59 Å), 7 Ga at 3.38 to 3.50 Å and 6 Sr (2 at 4.13, 2 at 4.24 and 2 at 4.32 Å)", "Ga1": "2 Ge at 2.67 Å (108° apart) and 7 Sr (1 at 3.33, 2 at 3.43 and 4 at 3.47 Å)", "Ga2": "1 Ga at 2.39 Å, 2 Ge at 2.52 Å and 6 Sr at 3.23 to 3.50 Å", "Ge": "3 Ga (2 at 2.52 and 1 at 2.67 Å) and 6 Sr at 3.24 to 3.59 Å"}, "lowest_mixture_of_other_formulas": [{"formula": "Sr3Ga2Ge2", "space_group": "Immm", "share_of_atoms": 0.438, "formation_energy_eV_per_atom": -0.697, "structure_is_by_analogy": true}, {"formula": "Sr2Ga3Ge", "space_group": "Fmmm", "share_of_atoms": 0.375, "formation_energy_eV_per_atom": -0.647, "structure_is_from": "OQMD"}, {"formula": "SrGaGe", "space_group": "P6_3/mmc", "share_of_atoms": 0.188, "formation_energy_eV_per_atom": -0.636, "structure_is_from": "the Materials Project"}], "energy_above_that_mixture_meV_per_atom": 55}, "structure": {"cell": {"a": 4.238, "b": 12.059, "c": 16.458}, "sites": [["Sr", "4c", 0, 0.042, 0.25], ["Sr", "8f", 0, 0.3412, 0.0926], ["Ga", "4c", 0, 0.7661, 0.25], ["Ga", "8f", 0, 0.0658, 0.0544], ["Ge", "8f", 0, 0.3635, 0.6185]], "relaxed_in": "r²SCAN", "before_relaxation": {"source": "a calculated one from the Alexandria database", "space_group": "Cmcm", "cell": {"a": 4.273, "b": 12.134, "c": 16.615}, "sites": [["Sr", "4c", 0, 0.0446, 0.25], ["Sr", "8f", 0, 0.3428, 0.0918], ["Ga", "4c", 0, 0.7709, 0.25], ["Ga", "8f", 0, 0.066, 0.0551], ["Ge", "8f", 0, 0.3607, 0.6186]]}}, "notes_on_the_results": {"notes": ["No moments survive from a start with parallel spins."]}, "run_times": {"relaxation_and_ground_state": ["The learned potential PET-MAD, first guess at the structure, which DFT may not use (16 atoms): 11 s on 4 vCPUs (AMD EPYC).", "r²SCAN single point, 2 runs (16 atoms): 15 s (96 k-points, light settings) and 34 s (24 k-points, spin-polarised) on 4 vCPUs.", "r²SCAN single point, 2 runs (16 atoms): 10 s (192 k-points) and 11 s (96 k-points, spin-polarised, light settings) on 16 vCPUs (AMD EPYC).", "r²SCAN relaxation, 2 runs (16 atoms): 20 s (192 k-points, 5 steps) and 21 s (108 k-points, 7 steps) on 16 vCPUs (AMD EPYC).", "r²SCAN single point with band energies (16 atoms, 120 k-points, bands at 112 k-points): 20 s on 16 vCPUs (AMD EPYC).", "Together these used 26 vCPU-minutes."]}}